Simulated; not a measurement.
{"formula": "Gd3UO4Cl4", "space_group": "Pmm2", "property": "orbital make-up of the electronic states", "method": {"name": "r²SCAN+U (U = 1 eV on uranium), with Löwdin's projections of the states", "program": "dft", "known_error": "We haven't tested it with a U on an f shell, and without a U another choice of orbitals often changes a share by 10 to 60% of itself, and typically moves a centre by 0.1 eV, or by 0.3 for an early metal's d and 0.7 for a metal's p."}, "notes": ["The DFT code projects the states on free atoms' orbitals, made orthogonal by Löwdin's method, and our own script averages over energy, so counts and shares are approximate.", "A shell's centre is the mean energy of the middle 80% of its filled states, over all its element's atoms, and its marks are the means around their 10% and 90% points. Its count includes its share of the bonds, so a formally empty shell has one too.", "What a shell has below the lowest energy that is counted, as in the 2s bands of N, O and F, is left out, so its count can be short.", "r²SCAN puts Gd's filled 4f states about 3 eV too high, and its empty ones too low.", "Energies are from the valence-band top, and states are counted down to −12 eV. A shell may have gaps between its marks, so its centre is a mean and needn't be a level. Weight in a distant band can pull a mark far out, and the centre too.", "The U lowers the filled states of the shell that it acts on and raises the empty ones, so these figures depend on its size.", "In reality the 5f states of U are much changed by spin–orbit coupling and by correlation, which are left out, so their figures are only a rough guide.", "The shares of the highest filled and the lowest empty state are means over any states that are degenerate with them. Those within 0.3 eV can differ, since a flatter band nearby can outweigh that state.", "The rest of the states lies in shells that aren't named, such as most elements' outer s, or in no orbital, as between the atoms. Most metals' empty p shells aren't projected on, so their neighbours' counts and shares take in part of that weight.", "The d shells of Gd and U are wide enough to take in part of the neighbours' states, so their weight in the filled states can be too high.", "These states are calculated without spin–orbit coupling, which would split Gd 4f.", "The remaining notes are on the crystal's structure and ground state.", "The ground state's moments on uranium are the spins alone, without the orbital moments that spin–orbit coupling brings. The real moments on uranium, and their order, may be quite different, or they may vanish.", "In our tests on UO₂, CeO₂ and CeF₃, the gap in r²SCAN+U was about 1 to 3 eV too narrow (against the measured gaps in Chen and Kaltsoyannis, J. Phys. Chem. C 126, 11426, 2022; Lukens et al., Chemical Science, 2023; and Itoh et al., Journal of Luminescence, 2009).", "With spin–orbit coupling a gap in r²SCAN+U is usually too narrow, so it needn't be nearer the real one than the gap without.", "r²SCAN+U can choose the wrong magnetic order, or give one to a crystal that really has none."], "caution": "The crystal's structure or ground state is in some doubt; see the notes after the results.", "values": {"filled_shells": {"Gd 5d": {"electrons_per_atom": 1.2, "centre_eV": -5.77, "lower_mark_eV": -7.0, "upper_mark_eV": -4.4}, "Gd 4f": {"electrons_per_atom": 7.1, "centre_eV": -5.99, "lower_mark_eV": -6.3, "upper_mark_eV": -5.4}, "U 6d": {"electrons_per_atom": 1.2, "centre_eV": -5.89, "lower_mark_eV": -7.1, "upper_mark_eV": -4.1}, "U 5f": {"electrons_per_atom": 3.2, "centre_eV": -0.28, "lower_mark_eV": -3.2, "upper_mark_eV": 0.0}, "O 2p": {"electrons_per_atom": 4.8, "centre_eV": -5.06, "lower_mark_eV": -6.5, "upper_mark_eV": -3.9}, "Cl 3p": {"electrons_per_atom": 5.4, "centre_eV": -5.6, "lower_mark_eV": -7.0, "upper_mark_eV": -4.2}}, "shares_within_0.3_eV_of_the_valence_band_top_percent": {"U 5f": 93, "O 2p": 2, "U 6d": 1, "Gd 4f": 1, "Gd 5d": 1, "Cl 3p": 1, "the rest": 1}, "shares_within_0.3_eV_of_the_conduction_band_bottom_percent": {"Gd 4f": 96, "Gd 5d": 2, "the rest": 1}, "shares_of_the_highest_filled_state_percent": {"U 5f": 90, "O 2p": 4, "Gd 4f": 2, "Gd 5d": 1, "Cl 3p": 1, "the rest": 1}, "shares_of_the_lowest_empty_state_percent": {"Gd 4f": 66, "Gd 5d": 15, "U 6d": 6, "U 5f": 5, "the rest": 7}}, "structure": {"cell": {"a": 3.97, "b": 7.907, "c": 6.834}, "sites": [["Gd", "1a", 0, 0, 0], ["Gd", "2h", 0.5, 0.2493, 0.3347], ["U", "1b", 0, 0.5, -0.0197], ["O", "1c", 0.5, 0, 0.1658], ["O", "1d", 0.5, 0.5, 0.1697], ["O", "2g", 0, 0.2469, 0.1684], ["Cl", "1a", 0, 0, 0.5348], ["Cl", "1b", 0, 0.5, 0.53], ["Cl", "2h", 0.5, 0.2461, 0.795]], "relaxed_in": "r²SCAN+U (U = 1 eV on uranium)", "starting_structure": "a calculated one, made by putting other elements into a structure from the Materials Project or the Crystallography Open Database and relaxing it with the learned potential PET-OMat"}, "ground_state": {"method": "r²SCAN+U", "program": "dft", "energy_above_hull_meV_per_atom": 7, "magnetic_order": "antiferromagnetic", "kind_of_order_is_decided_in_this_method": false}, "notes_on_the_results": {"notes": ["The remaining notes are on the crystal's structure and ground state.", "The magnetic order is undecided, since the lowest states are too close to rank with confidence.", "The electrons with a U may settle in several states, and this is the lowest that a search found in this cell."]}, "run_times": {"this_property": ["r²SCAN+U single point with density of states (24 atoms, 96 k-points, 392-point k-mesh for the density of states, spin-polarised): 6.7 min on 16 vCPUs (Intel Xeon)."]}}